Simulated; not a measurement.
{"formula": "C10H12Cu2N10O2", "space_group": "P2_1/c", "property": "orbital make-up of the electronic states", "method": {"name": "r²SCAN+rVV10, with Löwdin's projections of the states", "program": "our DFT code", "known_error": "In our tests on 61 crystals, our DFT code and VASP agreed within 0.05 eV on a centre and 1 point on a share nine times in ten, but another choice of orbitals often changes a share by 10 to 60% of itself, and typically moves a centre by 0.1 eV, or by 0.3 for an early metal's d and 0.7 for a metal's p."}, "notes": ["Our DFT code projects the states on free atoms' orbitals, made orthogonal by Löwdin's method, and our own script averages over energy, so counts and shares are approximate.", "A shell's centre is the mean energy of the middle 80% of its filled states, over all its element's atoms, and its marks are the means around their 10% and 90% points. Its count includes its share of the bonds, so a formally empty shell has one too.", "Energies are from the valence-band top, and states are counted down to −12 eV. A shell may have gaps between its marks, so its centre is a mean and needn't be a level. Weight in a distant band can pull a mark far out, and the centre too.", "The shares of the highest filled and the lowest empty state are means over any states that are degenerate with them. Those within 0.3 eV can differ, since a flatter band nearby can outweigh that state.", "The rest of the states lies in shells that aren't named, such as most elements' outer s, or in no orbital, as between the atoms. Most metals' empty p shells aren't projected on, so their neighbours' counts and shares take in part of that weight.", "The remaining notes are on the crystal's structure and ground state.", "r²SCAN binds monovalent Cu in oxides too weakly against divalent Cu and the metal, by about 0.1 eV for each Cu atom in our test against measurement. So it makes Cu₂O unstable against CuO and Cu, though the real one is stable.", "Without a U, the gap in r²SCAN+rVV10 of a compound with moments on an open d shell can be several times too narrow.", "r²SCAN+rVV10 can choose the wrong magnetic order, or give one to a crystal that really has none."], "caution": "Some of these results are doubtful; see the notes after them.", "values": {"filled_shells": {"Cu 3d": {"electrons_per_atom": 9.3, "centre_eV": -1.98, "lower_mark_eV": -4.5, "upper_mark_eV": -0.5}, "C 2p": {"electrons_per_atom": 2.4, "centre_eV": -5.59, "lower_mark_eV": -9.9, "upper_mark_eV": -2.8}, "O 2p": {"electrons_per_atom": 4.7, "centre_eV": -4.12, "lower_mark_eV": -7.9, "upper_mark_eV": -0.9}, "N 2p": {"electrons_per_atom": 3.8, "centre_eV": -4.5, "lower_mark_eV": -9.3, "upper_mark_eV": -0.9}, "H 1s": {"electrons_per_atom": 0.6, "centre_eV": -6.06, "lower_mark_eV": -10.3, "upper_mark_eV": -2.6}}, "shares_within_0.3_eV_of_the_valence_band_top_percent": {"N 2p": 37, "Cu 3d": 35, "O 2p": 12, "C 2p": 3, "H 1s": 2, "the rest": 10}, "shares_within_0.3_eV_of_the_conduction_band_bottom_percent": {"Cu 3d": 56, "N 2p": 23, "O 2p": 8, "C 2p": 2, "H 1s": 1, "the rest": 9}, "shares_of_the_highest_filled_state_percent": {"N 2p": 39, "Cu 3d": 33, "O 2p": 14, "C 2p": 3, "H 1s": 2, "the rest": 9}, "shares_of_the_lowest_empty_state_percent": {"Cu 3d": 56, "N 2p": 22, "O 2p": 7, "C 2p": 3, "H 1s": 1, "the rest": 10}}, "structure": {"cell": {"a": 6.93, "b": 9.65, "c": 11.488, "beta": 113.86}, "sites": [["Cu", "4e", 0.0721, 0.1333, 0.2163], ["C", "4e", 0.0924, 0.0359, 0.9946], ["C", "4e", 0.1711, 0.672, 0.1127], ["C", "4e", 0.2538, 0.5959, 0.9496], ["C", "4e", 0.3311, 0.1605, 0.6737], ["C", "4e", 0.3541, 0.2156, 0.0986], ["O", "4e", 0.1389, 0.006, 0.9011], ["N", "4e", 0.0928, 0.6737, 0.1856], ["N", "4e", 0.1825, 0.1232, 0.0866], ["N", "4e", 0.2507, 0.5255, 0.8661], ["N", "4e", 0.2856, 0.212, 0.7808], ["N", "4e", 0.273, 0.682, 0.0408], ["H", "4e", 0.2362, 0.1334, 0.8223], ["H", "4e", 0.1952, 0.0992, 0.6129], ["H", "4e", 0.3445, 0.2497, 0.0059], ["H", "4e", 0.4203, 0.2473, 0.3485], ["H", "4e", 0.4714, 0.0946, 0.7055], ["H", "4e", 0.5069, 0.1642, 0.148]], "relaxed_in": "r²SCAN+rVV10", "starting_structure": "a measured one from the Crystallography Open Database"}, "ground_state": {"method": "r²SCAN+rVV10", "program": "our DFT code", "energy_above_hull_meV_per_atom": 234, "magnetic_order": "antiferromagnetic"}, "notes_on_the_results": {"notes": ["What a shell has below the lowest energy that is counted, as in the 2s bands of N, O and F, is left out, so its count can be short. That limit may run through a band here, so the marks and centres of H 1s may depend on it.", "The remaining notes are on the crystal's structure and ground state.", "Its volume ends 6% smaller than in the measured structure from which it began. The calculation leaves out thermal and zero-point expansion."]}, "run_times": {"this_property": ["Our DFT code, r²SCAN+rVV10 single point with density of states (72 atoms, 36 k-points, 288-point k-mesh for the density of states, spin-polarised): 19 min on 16 vCPUs (AMD EPYC)."]}}